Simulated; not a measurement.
{"formula": "V2PdGa", "space_group": "P4/mmm", "property": "Bader charges", "method": {"name": "r²SCAN, with Bader's analysis of the density", "program": "our DFT code", "known_error": "In our tests on over 100 crystals, our DFT code's and VASP's mean charges of an element differed by 0.01 e in the median, and by about 0.3 e at most, in perchlorates, where our DFT code's match a calculation with all the electrons."}, "notes": ["A Bader charge is not an oxidation state: in a salt it's usually smaller, and in an alloy it also counts how the atoms share the space.", "Our own script averages the atoms' charges, and gives any maximum of the density on a bond between two like atoms of a non-metal or metalloid to those atoms.", "Electrons between the atoms, as in an electride, count as an atom's unless the density has a maximum there.", "The remaining notes are on the crystal's structure and ground state.", "r²SCAN can give a metal moments that are too large, or that the real one lacks, and can choose the wrong order."], "values": {"mean_charges_e": {"V": 0.71, "Pd": -1.19, "Ga": -0.24}, "mean_basin_volumes_Å3": {"V": 11.7, "Pd": 18.8, "Ga": 14.8}}, "structure": {"cell": {"a": 3.654, "c": 4.26}, "sites": [["V", "2e", 0, 0.5, 0.5], ["Pd", "1a", 0, 0, 0], ["Ga", "1c", 0.5, 0.5, 0]], "relaxed_in": "r²SCAN", "starting_structure": "a calculated one from the Alexandria database"}, "ground_state": {"method": "r²SCAN", "program": "our DFT code", "energy_above_hull_meV_per_atom": 28, "magnetic_order": "antiferromagnetic"}, "run_times": {"this_property": ["Our DFT code, r²SCAN single point with Bader charges (8 atoms, 768 k-points, spin-polarised): 35 s on 4 vCPUs (AMD EPYC)."]}}